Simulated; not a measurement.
{"formula": "C15H15Br2Cu2N3O3", "space_group": "P-1", "property": "Bader charges", "method": {"name": "r²SCAN+rVV10, with Bader's analysis of the density", "program": "our DFT code", "known_error": "In our tests on over 100 crystals, our DFT code's and VASP's mean charges of an element differed by 0.01 e in the median, and by about 0.3 e at most, in perchlorates, where our DFT code's match a calculation with all the electrons."}, "notes": ["Sites are numbered by element in the order of the structure's list, and are given only where an element's atoms differ by 0.05 e or more.", "A Bader charge is not an oxidation state: in a salt it's usually smaller, and in an alloy it also counts how the atoms share the space.", "Our own script averages the atoms' charges, and gives any maximum of the density on a bond between two like atoms of a non-metal or metalloid to those atoms.", "The remaining notes are on the crystal's structure and ground state.", "r²SCAN binds monovalent Cu in halides too weakly against divalent Cu and the metal, by 0.3 to 0.5 eV for each Cu atom in our tests against measurement. So it makes the real CuCl, CuBr and CuI unstable, and halides with less Cu too stable.", "r²SCAN+rVV10 puts Cu's and Ag's filled d levels too high, so such a compound's gap is typically 0.6 to 1.1 eV too narrow, and can close."], "values": {"mean_charges_e": {"N": -1.25, "H": 0.07, "Cu": 0.64, "C": 0.4, "O": -1.12, "Br": -0.64}, "charges_of_unlike_sites_e": {"H1": 0.08, "H2": 0.04, "H3": 0.07, "H4": 0.04, "H5": 0.12, "H6": 0.06, "H7": 0.05, "H8": 0.09, "H9": 0.06, "H10": 0.1, "H11": 0.1, "H12": 0.09, "H13": 0.05, "H14": 0.06, "H15": 0.1, "Cu1": 0.59, "Cu2": 0.69, "C1": 0.32, "C2": 0.41, "C3": 1.28, "C4": -0.01, "C5": 0.02, "C6": 0.37, "C7": 0.3, "C8": 0.32, "C9": 1.34, "C10": 0.02, "C11": 0.39, "C12": -0.01, "C13": -0.01, "C14": 0.02, "C15": 1.27, "Br1": -0.68, "Br2": -0.6}, "mean_basin_volumes_Å3": {"N": 12.6, "H": 6.0, "Cu": 14.9, "C": 8.2, "O": 13.9, "Br": 36.2}}, "structure": {"cell": {"a": 6.852, "b": 11.087, "c": 11.177, "alpha": 86.79, "beta": 78.51, "gamma": 78.49}, "sites": [["N", "2i", 0.1152, 0.4148, 0.234], ["N", "2i", 0.306, 0.8633, 0.863], ["N", "2i", 0.3907, 0.7865, 0.1754], ["H", "2i", 0.0182, 0.3443, 0.6007], ["H", "2i", 0.1328, 0.4388, 0.415], ["H", "2i", 0.0767, 0.9551, 0.6506], ["H", "2i", 0.0976, 0.8512, 0.2736], ["H", "2i", 0.115, 0.7158, 0.0282], ["H", "2i", 0.1011, 0.5937, 0.6036], ["H", "2i", 0.1435, 0.0392, 0.8307], ["H", "2i", 0.1938, 0.7745, 0.4652], ["H", "2i", 0.2272, 0.3816, 0.6517], ["H", "2i", 0.269, 0.9508, 0.2774], ["H", "2i", 0.3331, 0.3246, 0.015], ["H", "2i", 0.3422, 0.9335, 0.5872], ["H", "2i", 0.4062, 0.0141, 0.765], ["H", "2i", 0.4364, 0.8186, 0.4225], ["H", "2i", 0.47, 0.553, 0.6969], ["Cu", "2i", 0.2026, 0.2389, 0.225], ["Cu", "2i", 0.3954, 0.8577, 0.0158], ["C", "2i", -0.0175, 0.5419, 0.642], ["C", "2i", 0.0629, 0.4045, 0.6595], ["C", "2i", 0.1182, 0.5112, 0.164], ["C", "2i", 0.2008, 0.6347, 0.9794], ["C", "2i", 0.2136, 0.5187, 0.0359], ["C", "2i", 0.2292, 0.9221, 0.668], ["C", "2i", 0.2538, 0.8548, 0.2798], ["C", "2i", 0.2712, 0.9726, 0.7833], ["C", "2i", 0.2847, 0.7707, 0.8059], ["C", "2i", 0.295, 0.6462, 0.8582], ["C", "2i", 0.3181, 0.7838, 0.3899], ["C", "2i", 0.3219, 0.4148, 0.9709], ["C", "2i", 0.3972, 0.5429, 0.7913], ["C", "2i", 0.4139, 0.4266, 0.8489], ["C", "2i", 0.4626, 0.6798, 0.2184], ["O", "2i", 0.0294, 0.6205, 0.2154], ["O", "2i", 0.246, 0.7894, 0.6937], ["O", "2i", 0.41, 0.6619, 0.3402], ["Br", "2i", 0.242, 0.1551, 0.4233], ["Br", "2i", 0.2311, 0.101, 0.0662]], "relaxed_in": "r²SCAN+rVV10", "starting_structure": "a measured one from the Crystallography Open Database"}, "ground_state": {"method": "r²SCAN+rVV10", "program": "our DFT code", "energy_above_hull_meV_per_atom": 257, "magnetic_order": "none"}, "notes_on_the_results": {"notes": ["The basins leave out 3% of the cell, where the density is under 0.001 electrons per bohr³.", "The remaining notes are on the crystal's structure and ground state.", "Its volume ends 6% smaller than in the measured structure from which it began. The calculation leaves out thermal and zero-point expansion."]}, "run_times": {"this_property": ["Our DFT code, r²SCAN+rVV10 single point with Bader charges (80 atoms, 60 k-points): 95 s on 16 vCPUs (AMD EPYC)."]}}